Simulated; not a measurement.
{"formula": "LuCrB4", "space_group": "Pbam", "property": "Bader charges", "method": {"name": "r²SCAN, with Bader's analysis of the density", "program": "our DFT code", "known_error": "In our tests on over 100 crystals, our DFT code's and VASP's mean charges of an element differed by 0.01 e in the median, and by about 0.3 e at most, in perchlorates, where our DFT code's match a calculation with all the electrons."}, "notes": ["Sites are numbered by element in the order of the structure's list, and are given only where an element's atoms differ by 0.05 e or more.", "A Bader charge is not an oxidation state: in a salt it's usually smaller, and in an alloy it also counts how the atoms share the space.", "Our own script averages the atoms' charges, and gives any maximum of the density on a bond between two like atoms of a non-metal or metalloid to those atoms.", "Electrons between the atoms, as in an electride, count as an atom's unless the density has a maximum there.", "The remaining notes are on the crystal's structure and ground state.", "r²SCAN can give a metal moments that are too large, or that the real one lacks, and can choose the wrong order."], "values": {"mean_charges_e": {"Lu": 1.74, "Cr": 0.89, "B": -0.66}, "charges_of_unlike_sites_e": {"B1": -0.64, "B2": -0.72, "B3": -0.61, "B4": -0.66}, "mean_basin_volumes_Å3": {"Lu": 11.9, "Cr": 9.2, "B": 8.8}}, "structure": {"cell": {"a": 5.874, "b": 11.35, "c": 3.386}, "sites": [["Lu", "4g", 0.1249, 0.1511, 0], ["Cr", "4g", 0.1273, 0.417, 0], ["B", "4h", 0.0242, 0.6926, 0.5], ["B", "4h", 0.1143, 0.5474, 0.5], ["B", "4h", 0.1355, 0.968, 0.5], ["B", "4h", 0.2149, 0.8147, 0.5]], "relaxed_in": "r²SCAN", "starting_structure": "a calculated one from the Materials Project"}, "ground_state": {"method": "r²SCAN", "program": "our DFT code", "energy_above_hull_meV_per_atom": 0, "magnetic_order": "antiferromagnetic"}, "run_times": {"this_property": ["Our DFT code, r²SCAN single point with Bader charges (24 atoms, 360 k-points, spin-polarised): 2.1 min on 16 vCPUs (AMD EPYC)."]}}